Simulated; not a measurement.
{"formula": "Ti5Ta2Nb2", "space_group": "P-1", "property": "Bader charges", "method": {"name": "r²SCAN, with Bader's analysis of the density", "program": "our DFT code", "known_error": "In our tests on over 100 crystals, our DFT code's and VASP's mean charges of an element differed by 0.01 e in the median, and by about 0.3 e at most, in perchlorates, where our DFT code's match a calculation with all the electrons."}, "notes": ["Sites are numbered by element in the order of the structure's list, and are given only where an element's atoms differ by 0.05 e or more.", "A Bader charge is not an oxidation state: in a salt it's usually smaller, and in an alloy it also counts how the atoms share the space.", "Our own script averages the atoms' charges, and gives any maximum of the density on a bond between two like atoms of a non-metal or metalloid to those atoms.", "Electrons between the atoms, as in an electride, count as an atom's unless the density has a maximum there.", "The values leave out spin–orbit coupling."], "caution": "The crystal's structure or ground state is in some doubt; see the notes after the results.", "values": {"mean_charges_e": {"Ti": 0.6, "Ta": -0.88, "Nb": -0.63}, "charges_of_unlike_sites_e": {"Ti1": 0.85, "Ti2": 0.6, "Ti3": 0.48}, "mean_basin_volumes_Å3": {"Ti": 14.0, "Ta": 23.1, "Nb": 21.1}}, "structure": {"cell": {"a": 2.827, "b": 7.18, "c": 8.069, "alpha": 100.52, "beta": 90.62, "gamma": 100.13}, "sites": [["Ti", "1a", 0, 0, 0], ["Ti", "2i", 0.1538, 0.3276, 0.5494], ["Ti", "2i", 0.5723, 0.3344, 0.2183], ["Ta", "2i", 0.2474, 0.6659, 0.1194], ["Nb", "2i", 0.3461, -0.0012, 0.6658]], "relaxed_in": "r²SCAN", "starting_structure": "a calculated one from the Alexandria database"}, "ground_state": {"method": "r²SCAN", "program": "our DFT code", "energy_above_hull_meV_per_atom": 61, "magnetic_order": "antiferromagnetic"}, "notes_on_the_results": {"notes": ["The remaining notes are on the crystal's structure and ground state.", "DFT often gives a metal weak moments that the real one lacks, so this one's may not be real."]}, "run_times": {"this_property": ["Our DFT code, r²SCAN single point with Bader charges (18 atoms, 312 k-points, spin-polarised): 2.8 min on 16 vCPUs (AMD EPYC)."]}}